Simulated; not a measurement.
{"formula": "K5V3F14", "space_group": "Cccm", "property": "refractive index and optical absorption", "method": {"name": "r²SCAN+U by independent particles, moved to HSE06's gap, without excitons, local fields, phonons or spin–orbit coupling", "program": "dft", "known_error": "We have no test on magnets, and in our tests on 54 other crystals with direct gaps over 1.2 eV, it missed the refractive index measured below the gap by 3% on average."}, "notes": ["The onsets share the error of HSE06's gap. In our tests on 44 magnetic insulators of 3d metals, HSE06 missed the measured gap, mostly an edge of absorption, by 0.7 eV on average, and was usually too wide.", "Coordinates of k are in the reciprocal axes of the conventional cell.", "The remaining notes are on the crystal's structure and ground state.", "The crystal's structure is within 0.1 Å of space group P4/mnc.", "In our tests on five chlorides and bromides, the gap in r²SCAN with a U was up to 1.5 eV too narrow. We have tested no fluoride, whose gap may be several eV too narrow.", "r²SCAN+U can choose the wrong magnetic order, or give one to a crystal that really has none.", "With a U, an order of the d orbitals can distort a crystal far more than it really does."], "caution": "Some of these results are doubtful; see the notes after them.", "values": {"refractive_index_at_long_wavelengths": 1.46, "electronic_permittivity": 2.13, "refractive_index_at_589_nm": 1.47, "refractive_index_at_589_nm_by_polarisation": {"along a": 1.47, "along b": 1.47, "along c": 1.48}, "birefringence_at_long_wavelengths": 0.016, "birefringence_at_589_nm": 0.014, "abbe_number": 53, "onset_of_direct_absorption_at_1_per_μm_eV": 3.63, "onset_above_band_gap_eV": 0.23, "onset_of_direct_absorption_at_10_per_μm_eV": 3.67, "direct_absorption_at_589_nm_per_μm": 0, "efficiency_of_an_ideal_solar_cell_0.5_μm_thick_by_direct_absorption_percent": 0.5}, "structure": {"cell": {"a": 10.7, "b": 10.734, "c": 11.714}, "sites": [["K", "4e", 0.25, 0.25, 0], ["K", "8g", 0.2117, 0, 0.25], ["K", "8h", 0, 0.2869, 0.25], ["V", "4c", 0, 0, 0], ["V", "4d", 0, 0.5, 0], ["V", "4f", 0.25, 0.75, 0], ["F", "8k", 0.25, 0.25, 0.3354], ["F", "8l", 0.0882, 0.6675, 0], ["F", "8l", 0.1682, 0.9168, 0], ["F", "16m", 0.0622, 0.1117, 0.1142], ["F", "16m", 0.1103, 0.4363, 0.114]], "relaxed_in": "r²SCAN+U (U = 1 eV on V)", "starting_structure": "a calculated one from the Materials Project"}, "ground_state": {"method": "r²SCAN+U", "program": "dft", "energy_above_hull_meV_per_atom": 0, "magnetic_order": "antiferromagnetic", "kind_of_order_is_decided_in_this_method": false}, "notes_on_the_results": {"notes": ["Every transition is moved up by 1.84 eV, which makes the least direct gap 3.40 eV, as in HSE06. That is also its band gap.", "The transition across r²SCAN+U's least direct gap, at the zone-boundary point k = (0, 1, 0.5), is forbidden or nearly so: its Kane energy 2|p|²/m is under 0.01 eV. No transition at that point up to 3.0 eV higher has a mean Kane energy of 1 eV.", "Some polarisation reaches 1 per μm at 3.63 eV, but from 3.79 to 5.14 eV none does, and only at 7.25 eV do they all. By axis, it is first reached at 3.63 eV along a, 3.63 eV along b and 7.25 eV along c. In between, the strongest absorption falls back to 0.00 per μm, at 4.55 eV.", "Up to 10 eV, the mean ε₂, smoothed by 0.1 eV, has peaks of 0.32 at 3.7 eV, 1.0 at 7.7 eV and 0.97 at 9.1 eV.", "The shift exceeds the gap that it corrects, so the strength of the absorption near the edge is uncertain. Where that absorption is strong, the index is uncertain too, even at long wavelengths. In a magnet one shift for all transitions is crude, and those within an ion's own shell, which colour many such crystals, are missing.", "A weaker band lies below the main absorption, and the onset at 1 per μm may be either's.", "The remaining notes are on the crystal's structure and ground state.", "The crystal's relaxation began in space group P4/mnc with 44 atoms in the primitive cell, and didn't keep that symmetry.", "The magnetic order is undecided, since the lowest states are too close to rank with confidence."]}, "run_times": {"this_property": ["HSE06 single point with band energies (44 atoms, 16 k-points, bands at 5 k-points, spin-polarised): 2.4 min on 32 vCPUs (AMD EPYC).", "r²SCAN+U single point with independent-particle optics (44 atoms, 72 k-points, 36-point k-mesh for the optics, 351 bands, k·p interpolation between the k-points, spin-polarised): 3.0 min on 16 vCPUs (AMD EPYC).", "r²SCAN+U single point with independent-particle optics (44 atoms, 72 k-points, 1 k-point for the optics, 94 empty bands, spin-polarised): 4.3 min on 16 vCPUs (AMD EPYC).", "Together these used 3.2 vCPU-hours."]}}